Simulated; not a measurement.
{"formula": "HfAl3", "space_group": "I4/mmm", "property": "phonon-limited electrical resistivity", "method": {"name": "Harmonic phonons and their coupling to the electrons by linear response in PBEsol, with spin–orbit coupling, and then the Boltzmann equation, whose result our own script scales to the converged plasma energy", "program": "dft", "known_error": "In our tests on 16 heavy metals it gave 0.6 to 1.3 times the measured resistivities, and typically 0.85 times."}, "notes": ["The mesh of phonons stands for a supercell 12 Å wide. The electrons' smearing of 0.4 eV, with which the phonons were calculated, can hide a weak charge-density wave. For the sums over the Fermi surface, the phonons and their coupling were interpolated onto a much denser mesh.", "The resistivity that is given without an axis is the inverse of the conductivity's mean over directions, the mean free path is a mean too, and the plasma energy a root mean square.", "In our tests on 19 superconductors, which were without spin–orbit coupling, λ in PBEsol missed the value inferred from experiment by a factor of 1.4 on average.", "It's in PBEsol since we don't run r²SCAN's linear response with spin–orbit coupling."], "caution": "Some of these results are doubtful; see the notes after them.", "values": {"resistivity_300K_microohm_cm": 10, "resistivity_by_axis_300K_microohm_cm": {"a": 9.8, "c": 11}, "resistivity_rise_300K_percent_per_K": 0.39, "resistivity_77K_microohm_cm": 1.1, "resistivity_of_8nm_wire_along_best_of_three_axes_300K_microohm_cm": 29, "current_weighted_mean_free_path_300K_nm": 16, "drude_lifetime_300K_fs": 21, "electronic_thermal_conductivity_by_wiedemann_franz_300K_W_per_m_K": 73, "plasma_energy_eV": 4.8, "plasma_energy_by_axis_eV": {"a": 4.9, "c": 4.5}, "root_mean_square_fermi_speed_1e6_m_per_s": 0.69, "states_of_both_spins_at_fermi_level_per_eV_per_atom": 0.31, "electron_phonon_coupling_lambda": 0.2, "transport_electron_phonon_coupling": 0.21, "phonon_energy_below_which_half_of_the_transport_coupling_lies_meV": 24, "phonon_energy_below_which_half_of_the_resistivity_at_77K_lies_meV": 16}, "structure": {"cell": {"a": 3.921, "c": 8.858}, "sites": [["Hf", "2a", 0, 0, 0], ["Al", "2b", 0, 0, 0.5], ["Al", "4d", 0, 0.5, 0.25]], "relaxed_in": "r²SCAN", "starting_structure": "a calculated one from the Materials Project"}, "ground_state": {"method": "r²SCAN", "program": "dft", "energy_above_hull_meV_per_atom": 14, "magnetic_order": "none"}, "notes_on_the_results": {"notes": ["The values aren't for the structure given, but for the one to which it relaxes again in PBEsol without spin–orbit coupling, where its volume is 0.7% smaller.", "In μΩ cm, the resistivity is 1207 times the transport coupling, λ_tr, over the square of the plasma energy in eV, times 0.91 for how fully 300 K excites the phonons, and times 0.99 for the rest: the current favours the states that scatter least, and the bands change within kT of the Fermi level. The rise with temperature and the value at 77 K are by Ziman's formula, which at 77 K lay 10 to 80% above the full Boltzmann equation in our tests.", "The wire is a square one along c, the best of three directions at right angles, whose walls scatter every electron diffusely. Wires in other directions may differ: in our two tests on cubic metals, they gave up to 7% more in NiAl, and about twice as much in ReO₃.", "The mean free path isn't scaled to the converged plasma energy, and its convergence with the mesh for the Fermi surface wasn't checked. With an eighth of the points on the mesh for the Fermi surface, the resistivity comes out within 1%, and the wire's differs by under 1%. The full mesh's density of states is within 3% of the converged one. The phonons' own mesh wasn't refined. The phonons were calculated directly at none of the wavevectors that would double the primitive cell, so an instability there could be missed.", "The remaining notes are on the crystal's structure and ground state.", "The crystal lies 14 meV per atom above another structure of this formula, one from the Materials Project in space group I4/mmm too but with its atoms arranged differently."]}, "run_times": {"this_property": ["PBEsol single point (4 atoms, 128 k-points): 3 s on 4 vCPUs (AMD EPYC 9R45).", "PBEsol relaxation, 2 runs (4 atoms, 5 steps): 10 s (600 k-points) and 30 s (3,200 k-points) on 4 vCPUs (Intel Xeon).", "PBEsol+SOC DFPT electron–phonon coupling with its ground state, Boltzmann resistivity and Eliashberg equations (4 atoms, 9×9×9 k-mesh, 3×3×3 q-mesh, 26×26×26 fine k- and q-mesh): 15 min on 60 vCPUs (AMD EPYC).", "Together these used 15 vCPU-hours."]}}